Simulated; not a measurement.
{"step": "TiI3* → TiI2* + I*", "face": "C49-TiSi₂(021)", "about": "Part of a network of reactions for the thermal atomic layer deposition of TiSi2 on itself. The slab was cut from the crystal at rev-vdW-DF2's lattice (a = 3.537, b = 13.585, c = 3.572 Å), and is 8.6 Å thick, with its lowest 56% of atoms held and Si outermost. In rev-vdW-DF2 it had the lowest surface energy, by only 0.1%, of 34 endings of 9 low-index faces that aren't polar, each in its smallest cell, at chemical potentials midway between those of the film's equilibria with its two neighbouring solids. In rev-vdW-DF2's tests of this slab with Cl, CO and an adatom, a finer k-mesh than the energies' moved an energy of adsorption by up to 0.010 eV (0.7%), a wider cell (where the site was the same) by 0.01 eV (0.8%), and more held layers by 0.04 eV (3.3%), where the percentages are of those energies' mean size. By rev-vdW-DF2's static energies this ending would take up more Si even at the film's Si-poor limit, so a lone fragment here binds to a face that would probably be partly covered. The solid TiSi2 of a cycle's reactions is the usual form, against which this one's static energy is -0.015 eV an atom in rev-vdW-DF2. The film is taken to be this form of the crystal, though it may grow in another, or be amorphous.", "method": "Plane-wave PAW DFT in our DFT code. rev-vdW-DF2 made the structures and vibrations, from starts that learned potentials proposed, and r²SCAN+rVV10, optB88-vdW and RPBE are single points on those structures. optB88-vdW is close kin to rev-vdW-DF2, so their agreement shows little, and RPBE has no dispersion, so it binds large fragments too weakly. A star marks what is adsorbed. Each fragment is alone in its cell on a clean face, where a film that grows is crowded and rough. Energies are electronic, with no zero-point energy unless they say so. The slab is Ti30Si60, with its lowest 50 atoms held, in a cell of 1.36 nm² by 25 Å, with a dipole correction. Its k-mesh is 2×2 shifted for structures and 3×3 for energies, which are extrapolated from a Gaussian smearing of 0.2 eV. Each energy had a search for lower electronic states. rev-vdW-DF2's also tested for a magnet, and the other methods have spin only where it found one. Wavenumbers are with the slab held still, so by the reduced mass the stretch of a bond to one of its atoms is too low, by up to about half where that atom is much the lighter. Reactants and products are each at their lowest found, and apart, from runs that aren't among those timed here. Atoms count as bonded within 1.22 times the sum of their covalent radii plus 0.1 Å, and hollows of different stacking aren't told apart.", "search": "The learned potential PET-MAD began 18 scans and 40 guesses with the bonds half made, and refined the lowest, which it also tried at 24 other places. Another learned potential climbed from 32 copies of the lowest tops. DFT tried 3 of the lowest paths, and a lower one may exist. Moves between sites and conformers are taken to be faster than the step. One calculator jumped between all these structures, which is the likely cause of any warning on its trajectory's energy.", "known_errors": ["Against 15 barriers of small molecules on Ru, Rh, Ir and NiAl, derived from measurements (three are those of functionals that match molecular beams, one of them RPBE), the mean absolute error was 0.41 eV (46% of the mean size) in rev-vdW-DF2, 0.50 (55%) in r²SCAN+rVV10, 0.35 (39%) in optB88-vdW and 0.16 (18%) in RPBE. On average rev-vdW-DF2 put the 7 from the gas 0.56 eV (77%) too low, the 5 splittings on the surface 0.29 eV (31%) too low and the 3 recombinations 0.28 eV (22%) too high. In rev-vdW-DF2, 29 differences between them of over 0.2 eV (0.87 on average) were 58% off, and 86% had the right sign. So rev-vdW-DF2 missed our pass mark (0.2 eV and 25%, with differences under 50% off and 85% right in sign). RPBE met it. Trends between faces are barely tested. No measured case had a halogen, a precursor or a large ligand, or was on Mo or a silicide.", "In all 26 whole reactions that were checked against tabulated enthalpies (of metal halides, carbonyls and RuO₄), all four methods put the way from the gaseous precursor to the film too far uphill, by a mean 1.6 to 1.9 eV a molecule (47% to 57% of the mean size). Their spread doesn't show this error, and how it's shared among the steps is unknown.", "A random 162 steps were searched again on PET-MAD alone, about three times as hard and from another seed. In rev-vdW-DF2 its top was over 0.1 eV lower (about 14% of a typical barrier) in 24, and that much higher in 11. Only 10 of the lower ones were converged saddles that lead to the products, and those were at most 0.5 eV lower.", "As a test of the program alone, VASP made r²SCAN+rVV10 single points on the same structures for 1099 steps of smaller fragments without spin. Its barriers differed from our DFT code's by a mean 0.004 eV (0.6% of their mean size), and by at most 0.03."], "outcome": "The top is a saddle that was converged on DFT's forces, with a negative curvature along its mode. DFT relaxations from its two sides gave the structures before and after it. Those could stop at 0.05 eV/Å, so either may be a shelf and no true minimum.", "top_above_the_reactants_eV": {"rev-vdW-DF2": 0.24, "r²SCAN+rVV10": 0.29, "optB88-vdW": 0.24, "RPBE": 0.18, "range": "0.11 eV, 46% of their mean size (0.05 eV without RPBE)"}, "reaction_energy_eV": {"rev-vdW-DF2": -0.39, "r²SCAN+rVV10": -0.5, "optB88-vdW": -0.39, "RPBE": -0.57, "range": "0.18 eV, 39% of their mean size (0.11 eV without RPBE)", "signs": "agree"}, "rates": {"about": "By transition-state theory, at kT/h over the highest in free energy of the top and the two sides, with no tunnelling, diffusion or count of equivalent paths. Where two fragments meet, a constant is per site, and is to be multiplied by both coverages. The adsorbate's atoms vibrate harmonically on a rigid slab, with imaginary modes and those under 50 cm⁻¹ raised to that, which understates the entropy of what is loosely bound.", "°C": [200, 300, 400], "forward": {"rev-vdW-DF2_zero_point_change_to_the_top_eV": -0.01, "rev-vdW-DF2_prefactor_over_the_top_at_300_°C_per_s": "2.6e+12", "log10_rate_constant_per_s": {"rev-vdW-DF2": [9.9, 10.4, 10.7], "r²SCAN+rVV10": [9.4, 10.0, 10.3], "optB88-vdW": [10.0, 10.4, 10.7], "RPBE": [10.6, 10.9, 11.1], "range": [1.2, 0.9, 0.8], "range_without_RPBE": [0.6, 0.4, 0.4]}}, "backward": {"rev-vdW-DF2_zero_point_change_to_the_top_eV": -0.01, "rev-vdW-DF2_prefactor_over_the_top_at_300_°C_per_s": "3.2e+12", "log10_rate_constant_per_s": {"rev-vdW-DF2": [5.9, 7.1, 7.9], "r²SCAN+rVV10": [4.2, 5.7, 6.7], "optB88-vdW": [5.9, 7.1, 7.9], "RPBE": [4.6, 6.0, 7.0], "range": [1.7, 1.4, 1.2], "range_without_RPBE": [1.7, 1.4, 1.2]}}}, "in_rev-vdW-DF2": {"apart": {"TiI3*": "Ti to 3 Si and 3 Ti; I to 1 Ti (×3)", "TiI2*": "Ti to 4 Si and 2 Ti; I to 1 Ti; I to 1 Si", "I*": "I to 1 Si and 1 Ti"}, "along_the_path": {"before": {"eV_against_the_top_on_the_structures_mesh": -0.24, "parting_Ti1–I3_Å": 2.79, "bonded": "Ti to 3 Si and 3 Ti; I to 1 Ti (×3)"}, "top": {"eV_against_the_top_on_the_structures_mesh": 0.0, "parting_Ti1–I3_Å": 3.08, "bonded": "Ti to 4 Si and 2 Ti; I to 1 Si and 1 Ti; I to 1 Ti"}, "after": {"eV_against_the_top_on_the_structures_mesh": -0.44, "parting_Ti1–I3_Å": 3.93, "bonded": "Ti to 4 Si and 2 Ti; I to 1 Si and 2 Ti; I to 1 Ti"}}, "at_the_top": {"bonds_to_the_slab_Å": {"Ti1–Si(s)": [2.48, 2.54, 2.65, 3.11], "Ti1–Ti(s)": [2.89, 3.02], "I3–Ti(s)": [2.94], "I3–Si(s)": [2.95], "I4–Ti(s)": [3.15]}, "own_bonds_Å": {"Ti1–I2": 2.75, "Ti1–I3": 3.08, "Ti1–I4": 2.83}, "bader_charge_e": -0.05, "bader_charges_e": {"Ti1": 1.22, "I2": -0.47, "I3": -0.39, "I4": -0.41}, "work_function_eV": {"clean": 4.95, "with_it": 5.07}, "d_band_centre_of_the_bonded_atoms_when_clean_eV": 1.01, "largest_move_of_a_slab_atom_Å": 0.28, "wavenumbers_cm-1": "36i 23 34 54 56 61 81 90 95 172 191 250", "structure_Å": "Ti1 0.00 0.00 0.74; I2 1.82 0.53 2.72; I3 -1.36 2.60 1.68; I4 -1.60 -1.98 1.98; Si(s) -0.13 -0.31 -1.89; Ti(s) -0.33 2.24 -1.05; Ti(s) 2.41 -0.13 -1.08; Si(s) -2.19 0.28 -0.40; Si(s) 0.83 -2.16 -0.31; Si(s) 2.06 2.22 0.04; Si(s) -0.34 4.82 0.04; Ti(s) -1.84 -2.30 -1.15"}}, "run_times": ["a search for a fragment's poses with the learned potential PET-MAD (94 atoms): 789 s on 16 vCPUs (Intel Xeon).", "a search for a step's saddles with the learned potential PET-MAD (94 atoms): 834 s on 16 vCPUs (Intel Xeon).", "rev-vdW-DF2 search for a saddle and its ends in our DFT code, with the learned potential PET-MAD choosing the steps, 2 runs (94 atoms): 890 to 1,563 s each on 16 vCPUs (AMD EPYC, Intel Xeon).", "rev-vdW-DF2 relaxation of a slab in our DFT code (90 atoms): 52 s on 16 vCPUs (Intel Xeon).", "rev-vdW-DF2 single point on a slab in our DFT code, with a search for lower electronic states, 3 runs (90 to 94 atoms): 31 to 283 s each on 16 vCPUs (AMD EPYC, Intel Xeon).", "r²SCAN+rVV10 single point on a slab in our DFT code, with a search for lower electronic states, 2 runs (90 to 94 atoms): 119 to 159 s each on 16 vCPUs (AMD EPYC).", "optB88-vdW single point on a slab in our DFT code, with a search for lower electronic states, 2 runs (90 to 94 atoms): 33 to 85 s each on 16 vCPUs (AMD EPYC, Intel Xeon).", "RPBE single point on a slab in our DFT code, with a search for lower electronic states, 2 runs (90 to 94 atoms): 44 to 135 s each on 16 vCPUs (AMD EPYC, Intel Xeon).", "searches for saddles and their ends with a learned potential, and not DFT (94 atoms): 10 s on one shared H100.", "rev-vdW-DF2 force constants of an adsorbate by finite differences in our DFT code (94 atoms): 301 s on 16 vCPUs (AMD EPYC)."]}